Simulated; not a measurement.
{"formula": "Mo2BC", "space_group": "Cmcm", "property": "sound speeds, the Debye temperature, and rough estimates of the thermal conductivity", "method": {"name": "Christoffel's equation for sound, starting from the crystal as relaxed in optB86b-vdW", "program": "VASP 6.6.1", "run_in": "optB86b-vdW", "by_quantity": ["Debye temperature, longitudinal speed of sound, transverse speed of sound: optB86b-vdW, from the elastic constants"], "in_general": "The elastic constants, from strained cells in the ground state's own method, give the speeds and the Debye temperature. Cahill's model gives the conductivity of a glass, and Slack's formula a rough one for the crystal, with no scattering calculated and the anharmonicity guessed from Poisson's ratio. In our test on 51 measured crystals, with r²SCAN's elastic constants, Slack's was typically off by a factor of 2.6, either way. The ground state's own program gives the stresses. Our own scripts fit the elastic constants to them, and apply the published formulas."}, "structure": {"cell": {"a": 3.095, "b": 17.454, "c": 3.064}, "sites": [["Mo", "4c", 0, 0.0721, 0.25], ["Mo", "4c", 0, 0.315, 0.25], ["B", "4c", 0, 0.4717, 0.25], ["C", "4c", 0, 0.1916, 0.25]], "relaxed_in": "optB86b-vdW", "starting_structure": "a calculated one from the Materials Project"}, "values": {"longitudinal_sound_speed_of_a_polycrystal_in_km/s": 8.19, "shear_sound_speed_of_a_polycrystal_in_km/s": 4.68, "Debye_mean_of_the_sound_speeds_in_km/s": 5.19, "highest_sound_speed_in_any_direction_in_km/s": 8.72, "lowest_sound_speed_in_any_direction_in_km/s": 4.36, "acoustic_impedance_of_a_polycrystal_in_MRayl": 70.6, "Debye_temperature_from_the_elastic_constants_in_K": 709, "least_lattice_thermal_conductivity_at_300_K_by_Cahill's_model_in_W/(m_K)": 1.5, "lattice_thermal_conductivity_at_300_K_by_Slack's_formula_in_W/(m_K)": null}, "notes_on_the_results": {"notes": ["Sound, from the elastic constants by VASP's optB86b-vdW: in a polycrystal 8.19 km/s lengthwise and 4.68 in shear, from a bulk modulus of 326 GPa, a shear modulus of 189 GPa and a density of 8.62 g/cm³. Its acoustic impedance is 70.6 MRayl.", "The three waves' speeds in km/s are 7.90, 5.56 and 4.54 along a; 8.07, 4.54 and 4.46 along b; 8.12, 5.56 and 4.46 along c. Over all directions they range from 4.36 to 8.72.", "Debye temperature: 709 K, from a mean speed of 5.19 km/s, which is over the single crystal's directions and weights the slowest waves most.", "Cahill's model gives 1.50 W/(m K) at 300 K for the conductivity that its lattice would have as a glass, which is roughly the least that it could have.", "In optB86b-vdW it is a metal, whose electrons carry and scatter heat, so Slack's estimate is left out."]}, "run_times": {"this_calculation": ["The learned potential PET-OMat, finite-difference Hessian to precondition DFT's relaxation, 6 runs (8 atoms): 8 to 10 s each on 4 vCPUs (AMD EPYC), summing to 54 s.", "VASP, optB86b-vdW relaxation in a fixed cell for the elastic constants, 6 runs (8 atoms, 22×22×22 k-mesh): from 2.3 h (4 steps) to 4.2 h (5 steps) on 16 vCPUs, summing to 21 h.", "Together these used 330 vCPU-hours."]}}